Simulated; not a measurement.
{"formula": "La2PdCu3", "space_group": "Fmmm", "property": "electric field gradients and quadrupole couplings", "method": {"name": "r²SCAN", "program": "our DFT code", "known_error": "In our tests on 74 crystals, 83 quadrupole couplings of various elements lay typically 10% from the measured ones, and within 25% four times in five, though small ones can be far off."}, "notes": ["The gradients are for atoms at rest. Vzz is the tensor's principal value of largest size. A coupling is the size of eQVzz/h, for the isotope's tabulated quadrupole moment Q (Stone, IAEA, INDC(NDS)-0833, 2021). A site's number counts its element's sites in the structure's order.", "The gradient at Pd is what is left of large parts that cancel. In our repeats of gradients over 0.3 × 10²¹ V/m² that passed our other checks, our DFT code's and VASP's sizes differed by over a quarter at 3 of 36 sites of Pd and 12 of 55 of Pt."], "caution": "Some of these results are doubtful; see the notes after them.", "structure": {"cell": {"a": 7.745, "b": 8.699, "c": 15.032}, "sites": [["La", "8f", 0.25, 0.25, 0.25], ["La", "8g", 0.2484, 0, 0], ["Pd", "8i", 0, 0, 0.1667], ["Cu", "8i", 0, 0, 0.3374], ["Cu", "16m", 0, 0.2434, 0.4186]], "relaxed_in": "r²SCAN", "starting_structure": "a calculated one from the Alexandria database"}, "values": {"sites": {"La1": {"Vzz_1e21_V_per_m2": -1.46, "asymmetry": 0.13, "isotope": "139La", "quadrupole_coupling_size_MHz": 7.3, "highest_NQR_line_MHz": 1.56}, "La2": {"Vzz_1e21_V_per_m2": -1.26, "asymmetry": 0.26, "isotope": "139La", "quadrupole_coupling_size_MHz": 6.3, "highest_NQR_line_MHz": 1.34}, "Pd": {"Vzz_1e21_V_per_m2": 8.87, "asymmetry": 0.16, "isotope": "105Pd", "quadrupole_coupling_size_MHz": 142, "highest_NQR_line_MHz": 42.3}, "Cu1": {"Vzz_1e21_V_per_m2": 5.89, "asymmetry": 0.03, "Vzz_axis": "along a", "isotope": "63Cu", "quadrupole_coupling_size_MHz": 31.3, "highest_NQR_line_MHz": 15.7}, "Cu2": {"Vzz_1e21_V_per_m2": 5.65, "asymmetry": 0.05, "Vzz_axis": "along a", "isotope": "63Cu", "quadrupole_coupling_size_MHz": 30.0, "highest_NQR_line_MHz": 15.0}}}, "ground_state": {"method": "r²SCAN", "program": "our DFT code", "energy_above_hull_meV_per_atom": 9, "magnetic_order": "none"}, "notes_on_the_results": {"notes": ["By Löwdin's projections, Cu1's d orbitals hold 9.74 electrons, and dxy + dx²−y² − (dxz + dyz)/2 − dz² is −0.01, with z along the axis of Vzz; Cu2's d orbitals hold 9.74 electrons, and dxy + dx²−y² − (dxz + dyz)/2 − dz² is 0.00, with z along the axis of Vzz. These counts move charge from anions to cations, so they compare only between sites with like neighbours, and to about 0.03 electron. A positive imbalance makes Vzz more positive, but uneven p orbitals, which aren't counted, often outweigh it.", "At La1, La2 and Pd, a coarser mesh of k-points may change the gradient by up to a quarter, or by 0.04 × 10²¹ V/m² where it is small."]}, "run_times": {"this_property": ["Our DFT code, r²SCAN single point with electric field gradients, 2 runs (12 atoms): 18 s (400 k-points) and 28 s (720 k-points) on 16 vCPUs (AMD EPYC).", "Our DFT code, r²SCAN single point (12 atoms, 400 k-points): 25 s on 16 vCPUs (AMD EPYC).", "Together these used 19 vCPU-minutes."]}}